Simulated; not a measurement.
{"formula": "SrPtP2", "space_group": "Cmcm", "property": "Bader charges", "method": {"name": "r²SCAN, with Bader's analysis of the density", "program": "our DFT code", "known_error": "In our tests on over 100 crystals, our DFT code's and VASP's mean charges of an element differed by 0.01 e in the median, and by about 0.3 e at most, in perchlorates, where our DFT code's match a calculation with all the electrons."}, "notes": ["A Bader charge is not an oxidation state: in a salt it's usually smaller, and in an alloy it also counts how the atoms share the space.", "Our own script averages the atoms' charges, and gives any maximum of the density on a bond between two like atoms of a non-metal or metalloid to those atoms.", "Electrons between the atoms, as in an electride, count as an atom's unless the density has a maximum there.", "The values leave out spin–orbit coupling."], "structure": {"cell": {"a": 3.849, "b": 11.883, "c": 7.279}, "sites": [["Sr", "4c", 0, 0.1683, 0.25], ["Pt", "4c", 0, 0.9027, 0.25], ["P", "8f", 0, 0.4127, 0.0529]], "relaxed_in": "r²SCAN", "starting_structure": "a calculated one from the Alexandria database"}, "values": {"mean_charges_e": {"Sr": 1.45, "Pt": -0.55, "P": -0.45}, "mean_basin_volumes_Å3": {"Sr": 18.3, "Pt": 23.5, "P": 20.7}}, "ground_state": {"method": "r²SCAN", "program": "our DFT code", "energy_above_hull_meV_per_atom": 46, "magnetic_order": "none"}, "run_times": {"this_property": ["Our DFT code, r²SCAN single point with Bader charges (8 atoms, 540 k-points): 30 s on 4 vCPUs (Intel Xeon)."]}}